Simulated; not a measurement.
{"formula": "Ba2Zn4In3Ga", "space_group": "P-4m2", "property": "plasma frequency and Fermi velocity", "method": {"name": "r²SCAN", "program": "The DFT code and BoltzTraP2 26.3.1", "known_error": "In our tests on 28 metals, its plasma frequencies missed the measured ones by 13% in the median and were mostly too high, most of all in the magnets Fe and FeSn, at 1.7 and 2.6 times the measured."}, "notes": ["BoltzTraP2 interpolated the bands from 544 irreducible k-points. The sums over the Fermi surface are at 300 K, without spin–orbit coupling. The plasma frequency is Drude's, unscreened. All electrons are taken to have one mean free path λ, which isn't calculated. Correlations that make electrons heavier are left out."], "structure": {"cell": {"a": 4.65, "c": 11.437}, "sites": [["Ba", "2g", 0, 0.5, 0.2505], ["Zn", "1a", 0, 0, 0], ["Zn", "1b", 0.5, 0.5, 0], ["Zn", "2g", 0, 0.5, 0.6291], ["In", "1c", 0.5, 0.5, 0.5], ["In", "2g", 0, 0.5, 0.8717], ["Ga", "1d", 0, 0, 0.5]], "relaxed_in": "r²SCAN", "starting_structure": "a calculated one from the Alexandria database"}, "values": {"plasma_frequency_eV": 5.13, "rms_fermi_velocity_1e5_m_per_s": 7.79, "resistivity_times_mean_free_path_1e-16_ohm_m2": 15.0, "lowest_plasma_frequency_eV": 4.4, "highest_plasma_frequency_eV": 5.45, "resistivity_times_mean_free_path_along_best_axis_1e-16_ohm_m2": 13.1, "resistivity_times_mean_free_path_along_worst_axis_1e-16_ohm_m2": 21.3}, "ground_state": {"method": "r²SCAN", "program": "dft", "energy_above_hull_meV_per_atom": 72, "magnetic_order": "none"}, "notes_on_the_results": {"notes": ["The plasma frequency is 5.45 eV in the ab plane and 4.40 along c, with a root mean square of 5.13. On their own k-mesh, these sums have 0.41 states per eV and atom at the Fermi level.", "The resistivity times λ is 13.1 × 10⁻¹⁶ Ω m² in the ab plane and 21.3 along c, with a harmonic mean of 15.0."]}, "run_times": {"this_property": ["r²SCAN single point with band energies (10 atoms, 196 k-points, bands at 40 k-points): 23 s on 4 vCPUs (AMD EPYC).", "r²SCAN single point with band energies, 6 runs (10 atoms, 196 k-points): from 12 s (bands at 92 k-points) to 36 s (bands at 320 k-points) on 16 vCPUs (AMD EPYC), summing to 2.6 min.", "BoltzTraP2, band interpolation and Boltzmann transport, 4 runs (10 atoms, 6 bands): from 5 s (40 irreducible k-points) to 8 s (544 irreducible k-points) on 4 vCPUs (AMD EPYC), summing to 27 s.", "Together these used 45 vCPU-minutes."]}}